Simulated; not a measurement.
{"formula": "La2CoNi3Si4", "space_group": "P-4m2", "property": "relaxed structure and formation energy", "method": {"name": "r²SCAN", "program": "dft", "known_error": "On magnetic metals in our tests, it missed measured formation enthalpies by 0.08 eV per atom and volumes by 2% on average. Its competing phases and elements may have used any of our builds. Put on one zero, their energies agreed within 0.13 meV per atom in nine of ten, but about one magnetic run in fifty ended in another state."}, "notes": ["A learned potential took the relaxation's first steps, and DFT finished it. No distortion of lower symmetry was looked for, except any that an order of spins or orbitals brings, so the crystal may be unstable against one.", "The hull is built from a list of measured and predicted phases of these elements, in the same method. Most of those were relaxed by a learned potential and then loosely by DFT, which in a few left the potential's cell as it was.", "In our tests the cohesive energies of 22 transition metals missed by 0.4 eV per atom on average, and a compound carries its elements' errors in proportion.", "The states at the Fermi level are averaged over about 0.1 eV.", "A label such as Ni1 counts that element's sites, in the structure's order.", "Our list of phases has no other structure of this formula, so none was compared.", "r²SCAN puts the magnetic metals Cr, Fe and Co too low in energy beside many of their compounds, so one that has been made can seem unstable, most of all where that element is among its competing phases. In our tests, the formation energies of CoSb, Co₂P, Zr₂Co, HfCo₂, FeGe, FeSi and Cr₃Si lay about 0.1 to 0.2 eV per atom above measured ones, but those of Pt's alloys with Cr or Fe (CrPt₃, FePt, FePt₃ and Fe₃Pt) lay about as far below.", "r²SCAN can give a metal moments that are too large, or that the real one lacks, and can choose the wrong order."], "values": {"formation_energy_eV_per_atom": -0.753, "energy_above_hull_meV_per_atom": 0, "cohesive_energy_eV_per_atom": 5.27, "band_gap_eV": 0.0, "states_at_fermi_level_per_eV_per_atom": 0.56, "unenhanced_sommerfeld_coefficient_mJ_per_K2_per_mol_of_atoms": 1.31, "density_g_per_cm3": 6.37, "volume_Å3_per_atom": 16.3, "magnetic_order": "ferromagnetic", "kind_of_order_is_decided_in_this_method": true, "net_moment_μB_per_formula_unit": 1.73, "dimensions_of_bonding": 3, "is_polar": false, "nearest_neighbours_Å": {"Ni–Si": 2.32, "Co–Si": 2.33, "La–Si": 3.17}, "neighbours": {"La": "8 Si (4 at 3.17 and 4 at 3.19 Å), 2 Co at 3.18 Å and 6 Ni (2 at 3.18 and 4 at 3.19 Å) [2 more Si at 3.56 Å]", "Co": "4 Si at 2.33 Å, 4 Ni at 2.89 Å and 4 La at 3.18 Å", "Ni1": "4 Si at 2.33 Å, 4 Co at 2.89 Å and 4 La at 3.18 Å", "Ni2 and Ni3": "4 Si at 2.32 Å, 4 Ni at 2.89 Å and 4 La at 3.19 Å", "Si1": "4 Ni at 2.32 Å, 1 Si at 2.65 Å and 4 La at 3.19 Å [1 more La at 3.56 Å]", "Si2": "2 Co at 2.33 Å, 2 Ni at 2.33 Å, 1 Si at 2.65 Å and 4 La at 3.17 Å [1 more La at 3.56 Å]"}, "lowest_mixture_of_other_formulas": [{"formula": "LaNi2Si2", "space_group": "I4/mmm", "share_of_atoms": 0.5, "formation_energy_eV_per_atom": -0.778, "structure_is_from": "the Materials Project"}, {"formula": "LaCoNiSi2", "space_group": "I-4m2", "share_of_atoms": 0.5, "formation_energy_eV_per_atom": -0.729, "structure_is_from": "our own calculations"}], "energy_above_that_mixture_meV_per_atom": 0}, "structure": {"cell": {"a": 4.086, "c": 9.762}, "sites": [["La", "2g", 0, 0.5, 0.2491], ["Co", "1a", 0, 0, 0], ["Ni", "1b", 0.5, 0.5, 0], ["Ni", "1c", 0.5, 0.5, 0.5], ["Ni", "1d", 0, 0, 0.5], ["Si", "2g", 0, 0.5, 0.6134], ["Si", "2g", 0, 0.5, 0.8849]], "relaxed_in": "r²SCAN", "before_relaxation": {"source": "a guess, made by putting other elements into another crystal's structure, and relaxing or resizing it with learned potentials", "space_group": "P-4m2", "cell": {"a": 4.082, "c": 9.797}, "sites": [["La", "2g", 0, 0.5, 0.2498], ["Co", "1a", 0, 0, 0], ["Ni", "1b", 0.5, 0.5, 0], ["Ni", "1c", 0.5, 0.5, 0.5], ["Ni", "1d", 0, 0, 0.5], ["Si", "2g", 0, 0.5, 0.6129], ["Si", "2g", 0, 0.5, 0.884]]}}, "notes_on_the_results": {"notes": ["The formation energy is relative to double hcp La, ferromagnetic fcc Co (lower in r²SCAN than its usual form), ferromagnetic fcc Ni and diamond Si.", "The relaxed crystal is itself among the listed phases, one built by analogy with a form of Nd₂Fe₃CoSi₄."]}, "run_times": {"relaxation_and_ground_state": ["The learned potential PET-OMat, first guess at the structure, which DFT may not use (10 atoms): 8 s on 4 vCPUs (Intel Xeon).", "r²SCAN single point, 8 runs: from 9 s (10 atoms, 196 k-points, light settings) to 55 s (20 atoms, 98 k-points, spin-polarised, light settings) on 4 vCPUs (AMD EPYC), summing to 3.4 min.", "r²SCAN single point, 6 runs (spin-polarised): from 14 s (20 atoms, 108 k-points, light settings) to 34 s (20 atoms, 288 k-points) on 16 vCPUs (AMD EPYC), summing to 2.2 min.", "r²SCAN relaxation, 3 runs (spin-polarised): from 18 s (10 atoms, 256 k-points, 5 steps) to 47 s (20 atoms, 288 k-points, 4 steps) on 16 vCPUs (AMD EPYC), summing to 90 s.", "r²SCAN single point with band energies (10 atoms, 576 k-points, bands at 148 k-points, spin-polarised): 34 s on 16 vCPUs (AMD EPYC).", "Together these used 83 vCPU-minutes."]}}